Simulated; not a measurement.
{"formula": "Cr5Ge3", "space_group": "I4/mcm", "property": "magnetic moments under pressure", "method": {"name": "r²SCAN, from cells of slightly less and more volume with the shape and atoms relaxed, at 0 K", "program": "dft", "known_error": "In our tests of r²SCAN on three strongly magnetic metals, the net moment's fall with pressure was within 12% of the measured one in two of them, but three times too small in YFe₂, and in 29 crystals whose d ln m/d ln V was 1 or more, another meta-GGA found no magnetic order in half, and typically differed by a factor of two in the rest."}, "notes": ["r²SCAN can give V, Cr or Mn moments that are too large, or that the real metal lacks, and may then make it far too soft. In one test, on ten metals in which a third or more of the atoms were of those elements and had at least 1 μB, three bulk moduli were 24 to 43% below the measured ones, and the rest within 18%.", "The remaining notes are on the crystal's structure and ground state.", "r²SCAN can give a metal moments that are too large, or that the real one lacks, and can choose the wrong order.", "r²SCAN's large moments on Cr made several metals' volumes over 5% too large in our tests."], "caution": "The crystal's structure or ground state is in some doubt; see the notes after the results.", "values": {"log_moment_slope_with_log_volume": 1.13, "hydrostatic_bulk_modulus_GPa": 80.8}, "structure": {"cell": {"a": 9.737, "c": 4.964}, "sites": [["Cr", "4b", 0, 0.5, 0.25], ["Cr", "16k", 0.0761, 0.2319, 0], ["Ge", "4a", 0, 0, 0.25], ["Ge", "8h", 0.1668, 0.6668, 0]], "relaxed_in": "r²SCAN", "starting_structure": "a calculated one from the Materials Project"}, "ground_state": {"method": "r²SCAN", "program": "dft", "energy_above_hull_meV_per_atom": 0, "magnetic_order": "antiferromagnetic"}, "notes_on_the_results": {"notes": ["With 2% less and more volume (steps of 0.02 in ln V), and the shape and atoms relaxed, in the same magnetic order, the pressure changes by +1.68 and −1.55 GPa, which is a bulk modulus of 80.8 GPa. Each 1% of volume changes a by 0.30% and c by 0.39%.", "The integral of the spin density's size, which is 2.15 μB per atom, changes by −2.33% when squeezed and by +2.20% when stretched, so d ln m/d ln V is 1.13.", "The remaining notes are on the crystal's structure and ground state.", "In its magnetic order, a distortion shifts atoms by up to 0.08 Å, which is averaged out in the structure that is given."]}, "run_times": {"this_property": ["r²SCAN relaxation in a fixed cell, 5 runs (16 atoms, 360 k-points, spin-polarised): from 2.4 min (1 step) to 7.2 min (3 steps) on 16 vCPUs (Intel Xeon), summing to 24 min."]}}